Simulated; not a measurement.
{"formula": "ThIr3B2", "space_group": "P6/mmm", "property": "orbital make-up of the electronic states", "method": {"name": "r²SCAN, with Löwdin's projections of the states", "program": "our DFT code", "known_error": "In our tests on 61 crystals, our DFT code and VASP agreed within 0.05 eV on a centre and 1 point on a share nine times in ten, but another choice of orbitals often changes a share by 10 to 60% of itself, and typically moves a centre by 0.1 eV, or by 0.3 for an early metal's d and 0.7 for a metal's p."}, "notes": ["Our DFT code projects the states on free atoms' orbitals, made orthogonal by Löwdin's method, and our own script averages over energy, so counts and shares are approximate.", "A shell's centre is the mean energy of the middle 80% of its filled states, over all its element's atoms, and its marks are the means around their 10% and 90% points. Its count includes its share of the bonds, so a formally empty shell has one too.", "Energies are from the Fermi level, and states are counted down to −12 eV, or −17 for Th 6d and B 2p. A shell may have gaps between its marks, so its centre is a mean and needn't be a level. Weight in a distant band can pull a mark far out, and the centre too.", "Densities of states are of both spins, and are converged to about 5%, except beside narrow peaks and in dips. Those at the Fermi level are averaged over about 0.1 eV, so beside a steep edge they take in its tail.", "The rest of the states lies in shells that aren't named, such as most elements' outer s, or in no orbital, as between the atoms. Most metals' empty p shells aren't projected on, so their neighbours' counts and shares take in part of that weight.", "The d shell of Th is wide enough to take in part of the neighbours' states, so its weight in the filled states and at the Fermi level can be too high.", "The f shell of Th is empty in the free atom, so its count is mixed in from other states, and its weight in the filled states and at the Fermi level depends much on the projection.", "These states are calculated without spin–orbit coupling, which would split Ir 5d, Th 5f and Th 6d.", "The remaining notes are on the crystal's structure and ground state.", "A real form can lie above another if it is made at high pressure or temperature. DFT can also misrank two forms, as r²SCAN puts rutile above anatase, and hcp Co above bcc."], "caution": "The crystal's structure or ground state is in some doubt; see the notes after the results.", "structure": {"cell": {"a": 5.467, "c": 3.231}, "sites": [["Th", "1a", 0, 0, 0], ["Ir", "3g", 0.5, 0, 0.5], ["B", "2c", "1/3", "2/3", 0]], "relaxed_in": "r²SCAN", "starting_structure": "a measured one from the Crystallography Open Database"}, "values": {"filled_shells": {"Th 6d": {"electrons_per_atom": 2.7, "centre_eV": -3.7, "lower_mark_eV": -7.9, "upper_mark_eV": -0.7}, "Th 5f": {"electrons_per_atom": 0.7, "centre_eV": -2.63, "lower_mark_eV": -5.7, "upper_mark_eV": -0.6}, "Ir 5d": {"electrons_per_atom": 7.8, "centre_eV": -3.79, "lower_mark_eV": -6.9, "upper_mark_eV": -1.4}, "B 2p": {"electrons_per_atom": 2.5, "centre_eV": -4.88, "lower_mark_eV": -7.7, "upper_mark_eV": -1.4}}, "states_at_the_fermi_level_per_eV_per_atom": 0.31, "mean_states_per_eV_per_atom_in_ranges_from_the_fermi_level": {"−1.5 to 0 eV": 0.45, "−0.3 to 0 eV": 0.34, "0 to 0.3 eV": 0.3, "0 to 1.5 eV": 0.36}, "shares_at_the_fermi_level_percent": {"Ir 5d": 51, "Th 6d": 17, "B 2p": 13, "Th 5f": 8, "the rest": 11}, "states_at_the_fermi_level_per_eV_per_atom_of_its_element": {"Th 6d": 0.32, "Th 5f": 0.15, "Ir 5d": 0.31, "B 2p": 0.12}}, "ground_state": {"method": "r²SCAN", "program": "our DFT code", "energy_above_hull_meV_per_atom": 23, "magnetic_order": "antiferromagnetic", "kind_of_order_is_decided_in_this_method": false}, "notes_on_the_results": {"notes": ["Within 1.5 eV of the Fermi level the density of states, per eV and atom and averaged over about 0.1 eV, is highest (0.72) at −1.35 eV. Within 1.5 eV of the Fermi level it is lowest (0.28) at +0.05 eV.", "The remaining notes are on the crystal's structure and ground state.", "The crystal lies 23 meV per atom above another structure of this formula, one from our own calculations in space group Ama2.", "The magnetic order is undecided, since the lowest states are too close to rank with confidence. Only some starts reach its moments, and DFT often gives such a metal moments that the real one lacks, so this one's may not be real."]}, "run_times": {"this_property": ["Our DFT code, r²SCAN single point with density of states (12 atoms, 308 k-points, 1,680-point k-mesh for the density of states, spin-polarised): 30 s on 16 vCPUs (AMD EPYC)."]}}